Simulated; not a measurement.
{"formula": "ZnSe", "space_group": "F-43m", "property": "point defect", "of": {"defect": "Li on Zn's site"}, "method": {"name": "HSE06 supercell at one k-point, with the atoms relaxed from where r²SCAN left them after a search in PBEsol, and corrected for its size, with r²SCAN's changes of energy in a larger supercell of 128 atoms", "program": "VASP 6.6.1, with our DFT code for the band gap and the permittivities, and pydefect 0.10.1 for the correction", "known_error": "Only two deep acceptors' levels were checked, which were 0.06 and 0.13 eV deeper than measured; those tests had no larger supercell and no relaxation in the hybrid."}, "notes": ["Charges from +1 to −1 were calculated, in a supercell of 54 atoms whose images lie 12.0 Å apart. There, at one mean-value k-point, away from Γ, VASP relaxed seven defect structures with PBEsol, and then, with r²SCAN, the best at each charge that the defect held. A relaxation stops, often at its first step in the second functional, once it is predicted to gain under 4 meV more in the first or 8 meV in the second, and that gain is counted. One that runs out of steps may have up to 50 meV left. The size correction (after Kumagai and Oba) uses a static permittivity of 9.5.", "Only the nearest neighbours are listed, so longer bonds may be left out.", "The remaining notes are on the crystal's structure and ground state.", "The gap in r²SCAN is typically 20 to 30% too narrow, by our tests."], "caution": "Some of these results are doubtful; see the notes after them.", "values": {"host_band_gap_eV": 2.42, "stable_charges": [0, -1], "transition_levels": [{"charges": "0/-1", "above_valence_band_eV": 0.11, "below_conduction_band_eV": 2.31, "kind": "shallow acceptor"}]}, "measured": ["Measured on ZnSe (F-43m): defect level above the valence band 114 meV (for Li, acceptor, cation site).", "Measured on ZnSe (F-43m): defect level above the valence band 114 meV (for Li, acceptor, ground state).", "Measured on ZnSe (F-43m): defect level above the valence band 114 meV, or 0.114 eV (for Li, acceptor).", "Measured on ZnSe (F-43m): defect level above the valence band 0.114 eV (for Li, acceptor, ground state)."], "structure": {"cell": {"a": 5.666}, "sites": [["Zn", "4a", 0, 0, 0], ["Se", "4c", 0.25, 0.25, 0.25]], "relaxed_in": "r²SCAN", "starting_structure": "a measured one from the Crystallography Open Database"}, "ground_state": {"method": "r²SCAN", "program": "our DFT code", "energy_above_hull_meV_per_atom": 0, "magnetic_order": "none"}, "notes_on_the_results": {"notes": ["VASP then relaxed the perfect cell and three of the defect's structures in HSE06, on the same lattice. The perfect cell's atoms hardly moved. The valence-band top is the perfect cell's highest level, moved by r²SCAN's step from its k-point to the true top, and the gap of 2.4 eV is HSE06's by our DFT code.", "With r²SCAN, VASP also relaxed the states that are stable or nearly so in a larger supercell, of 128 atoms whose images lie 16.0 Å apart, and corrected them likewise. That changed their energies by −0.01 eV at −1. HSE06 wasn't run in that cell, and its energies at those charges are given the same changes.", "As the Fermi level rises through the gap, the defect's charge goes from 0 to −1. (0/−1) is shallow: no deeper state of its hole was found, and a hydrogen-like model with a calculated band mass of 0.74 free-electron masses binds it by roughly 0.11 eV. No positive state was found to be stable in the gap (though the crossing (+1/−1) lies only 0.02 eV inside the valence band).", "Counting from the valence-band top, the study from r²SCAN's energies, in the same gap, has (0/−1) shallow, about 0.11 eV from the valence-band top by a hydrogen-like model.", "At a charge of −1, it has 4 Se at 2.46 Å, where Zn had 4 Se at 2.45 Å.", "At a charge of +1 it can rearrange, but the best such structure that was found misses being stable by 0.15 eV where it comes nearest: it has 4 Se at 2.35 to 2.52 Å, where Zn had 4 Se at 2.45 Å, and lies 0.6 Å off the site, and 2 Se atoms have moved 0.8 to 0.9 Å off their sites.", "In HSE06 some of the charge is in a band at a charge of 0, so that state is left out.", "The defect's own relaxation in HSE06 gained 0.02 eV at +1 and 0.00 eV at −1.", "These further numbers aren't settled. A state at a charge of 0 isn't counted, since some of the charge is in a band. If it is counted, then by HSE06's own states, at +1, 0 and −1, (0/−1) lies 0.26 eV above the valence-band top. The energy of so spread a hole depends on the cell. At its one k-point, the perfect crystal's highest filled level lies 0.07 eV below the valence-band top, and the hole gains up to 0.11 eV by exchange with itself.", "A shallow level's depth isn't the hybrid's own, since the model takes its mass and permittivity from the study in r²SCAN. HSE06 often makes so wide a gap too narrow, by a few tenths of an eV or, in the widest, by over 2 eV, so levels may lie further from one edge or both than is given, and one just inside the true gap may be missed."]}, "run_times": {"this_property": ["Our DFT code, r²SCAN single point (2 atoms, 6×6×6 k-mesh): 4 s on 4 vCPUs (Intel Xeon).", "Our DFT code, HSE06 single point (2 atoms, 6×6×6 k-mesh): 4 s on 16 vCPUs (Intel Xeon).", "Our DFT code, r²SCAN single point with band energies (2 atoms, 7×7×7 k-mesh, bands at 4 k-points): 4 s on 4 vCPUs (Intel Xeon).", "Our DFT code, r²SCAN DFPT Γ-point phonons, permittivity and Born charges with their ground state (2 atoms, 7×7×7 k-mesh, 10×10×10 k-mesh for the density and further k-points of its own for the field's response): 21 s on 4 vCPUs (Intel Xeon).", "pydefect, finite-size charge corrections, 10 runs: 2 s each on 4 vCPUs, summing to 20 s.", "Its runs, timed or not, include those on the perfect crystal, and the semilocal search for the defect's structures."]}}